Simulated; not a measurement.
{"formula": "SrMg3Cl8", "space_group": "R-3m", "property": "orbital make-up of the electronic states", "method": {"name": "r²SCAN+rVV10, with Löwdin's projections of the states", "program": "our DFT code", "known_error": "In our tests on 61 crystals, our DFT code and VASP agreed within 0.05 eV on a centre and 1 point on a share nine times in ten, but another choice of orbitals often changes a share by 10 to 60% of itself, and typically moves a centre by 0.1 eV, or by 0.3 for an early metal's d and 0.7 for a metal's p."}, "notes": ["Our DFT code projects the states on free atoms' orbitals, made orthogonal by Löwdin's method, and our own script averages over energy, so counts and shares are approximate.", "A shell's centre is the mean energy of the middle 80% of its filled states, over all its element's atoms, and its marks are the means around their 10% and 90% points. Its count includes its share of the bonds, so a formally empty shell has one too.", "Energies are from the valence-band top, and states are counted down to −17 eV. A shell may have gaps between its marks, so its centre is a mean and needn't be a level. Weight in a distant band can pull a mark far out, and the centre too.", "The shares of the highest filled and the lowest empty state are means over any states that are degenerate with them. Those within 0.3 eV can differ, since a flatter band nearby can outweigh that state.", "The empty d shell of Sr is projected on for the shares, and not for the counts.", "The d shell of Sr is wide enough to take in part of the neighbours' states, so its weight in the filled states can be too high.", "The remaining notes are on the crystal's structure and ground state.", "The gap of a halide in r²SCAN+rVV10 is typically 25 to 35% too narrow, by our tests."], "caution": "Some of these results are doubtful; see the notes after them.", "structure": {"cell": {"a": 7.252, "c": 20.566}, "sites": [["Sr", "3a", 0, 0, 0], ["Mg", "9d", 0.5, 0, 0.5], ["Cl", "6c", 0, 0, 0.2349], ["Cl", "18h", 0.1633, 0.8367, 0.0985]], "relaxed_in": "r²SCAN+rVV10", "starting_structure": "a calculated one from the Alexandria database"}, "values": {"filled_shells": {"Cl 3p": {"electrons_per_atom": 5.8, "centre_eV": -1.32, "lower_mark_eV": -2.7, "upper_mark_eV": -0.4}}, "shares_within_0.3_eV_of_the_valence_band_top_percent": {"Cl 3p": 98, "Sr 4d": 1, "the rest": 1}, "shares_within_0.3_eV_of_the_conduction_band_bottom_percent": {"Sr 4d": 25, "Cl 3p": 2, "the rest": 73}, "shares_of_the_highest_filled_state_percent": {"Cl 3p": 99, "the rest": 1}, "shares_of_the_lowest_empty_state_percent": {"Sr 4d": 23, "Cl 3p": 1, "the rest": 77}}, "ground_state": {"method": "r²SCAN+rVV10", "program": "our DFT code", "energy_above_hull_meV_per_atom": 44, "magnetic_order": "none"}, "notes_on_the_results": {"notes": ["The rest of the states lies in shells that aren't named, such as most elements' outer s, or in no orbital, as between the atoms. At the conduction-band bottom it is so large that the named shells are a poor description. Most metals' empty p shells aren't projected on, so their neighbours' counts and shares take in part of that weight."]}, "run_times": {"this_property": ["Our DFT code, r²SCAN+rVV10 single point with density of states, 2 runs (12 atoms, 4×4×4 k-mesh, 9×9×9 k-mesh for the density of states): 21 to 23 s each on 16 vCPUs (Intel Xeon).", "Of these, the runs added for the analysis of the shells (methods run: r²SCAN+rVV10) used 6.1 vCPU-minutes.", "Of these, the runs added for the analysis of the band edges (methods run: r²SCAN+rVV10) used 5.6 vCPU-minutes.", "A calculation may also rest on runs that weren't added for it."]}}